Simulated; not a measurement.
{"formula": "V3Ir", "space_group": "Pm-3n", "property": "sound speeds, the Debye temperature, and rough estimates of the thermal conductivity", "method": {"name": "Christoffel's equation for sound, starting from the crystal as relaxed in RPBE", "program": "dft", "run_in": "RPBE", "by_quantity": ["Debye temperature, longitudinal speed of sound, transverse speed of sound: RPBE, from the elastic constants"], "in_general": "The elastic constants, from strained cells in the ground state's own method, give the speeds and the Debye temperature. Cahill's model gives the conductivity of a glass, and Slack's formula a rough one for the crystal, with no scattering calculated and the anharmonicity guessed from Poisson's ratio. In our test on 51 measured crystals, with r²SCAN's elastic constants, Slack's was typically off by a factor of 2.6, either way. The ground state's own program gives the stresses. Our own scripts fit the elastic constants to them, and apply the published formulas."}, "structure": {"cell": {"a": 4.811}, "sites": [["V", "6c", 0.25, 0, 0.5], ["Ir", "2a", 0, 0, 0]], "relaxed_in": "RPBE", "starting_structure": "a measured one from the Crystallography Open Database"}, "values": {"longitudinal_sound_speed_of_a_polycrystal_in_km/s": 6.13, "shear_sound_speed_of_a_polycrystal_in_km/s": 3.42, "Debye_mean_of_the_sound_speeds_in_km/s": 3.79, "highest_sound_speed_in_any_direction_in_km/s": 6.47, "lowest_sound_speed_in_any_direction_in_km/s": 3.15, "acoustic_impedance_of_a_polycrystal_in_MRayl": 63.1, "Debye_temperature_from_the_elastic_constants_in_K": 469, "least_lattice_thermal_conductivity_at_300_K_by_Cahill's_model_in_W/(m_K)": 1.07, "lattice_thermal_conductivity_at_300_K_by_Slack's_formula_in_W/(m_K)": null}, "notes_on_the_results": {"notes": ["Sound, from the elastic constants by the DFT code's RPBE: in a polycrystal 6.13 km/s lengthwise and 3.42 in shear, from a bulk modulus of 226 GPa, a shear modulus of 120 GPa and a density of 10.29 g/cm³. Its acoustic impedance is 63.1 MRayl.", "The three waves' speeds in km/s are 6.47, 3.15 and 3.15 along a. Over all directions they range from 3.15 to 6.47.", "Debye temperature: 469 K, from a mean speed of 3.79 km/s, which is over the single crystal's directions and weights the slowest waves most.", "Cahill's model gives 1.07 W/(m K) at 300 K for the conductivity that its lattice would have as a glass, which is roughly the least that it could have.", "In RPBE it is a metal, whose electrons carry and scatter heat, so Slack's estimate is left out."]}, "run_times": {"this_calculation": ["RPBE relaxation in a fixed cell for the elastic constants, 2 runs (8 atoms, 14×14×14 k-mesh): 24 s (4 steps) and 24 s (3 steps) on 16 vCPUs (AMD EPYC)."]}}